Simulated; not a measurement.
{"formula": "RbLi2Au2Sb2", "space_group": "R-3m", "property": "electric field gradients and quadrupole couplings", "method": {"name": "r²SCAN+rVV10", "program": "dft", "known_error": "These runs use's own PAW data, which differ from the ground state's."}, "notes": ["The gradients are for atoms at rest. Vzz is the tensor's principal value of largest size. A coupling is the size of eQVzz/h, for the isotope's tabulated quadrupole moment Q (Stone, IAEA, INDC(NDS)-0833, 2021).", "Spin–orbit coupling is left out, which can move the gradients at and beside Au and Sb. In our tests it moved some heavy elements' by next to nothing, and Bi's in Bi₂Se₃ by over half."], "caution": "Some of these results are doubtful; see the notes after them.", "structure": {"cell": {"a": 4.568, "c": 28.597}, "sites": [["Rb", "3a", 0, 0, 0], ["Li", "6c", 0, 0, 0.1418], ["Au", "6c", 0, 0, 0.4456], ["Sb", "6c", 0, 0, 0.2423]], "relaxed_in": "r²SCAN+rVV10", "starting_structure": "a calculated one from the Alexandria database"}, "values": {"sites": {"Rb": {"Vzz_1e21_V_per_m2": -1.6, "asymmetry": 0.0, "isotope": "87Rb", "quadrupole_coupling_size_MHz": 5.18, "highest_NQR_line_MHz": 2.59}, "Li": {"Vzz_1e21_V_per_m2": 0.02}, "Au": {"Vzz_1e21_V_per_m2": 23.5, "asymmetry": 0.0, "Vzz_axis": "along c", "isotope": "197Au", "quadrupole_coupling_size_MHz": 311, "highest_NQR_line_MHz": 156}, "Sb": {"Vzz_1e21_V_per_m2": -25.8, "asymmetry": 0.0, "isotope": "121Sb", "quadrupole_coupling_size_MHz": 339, "highest_NQR_line_MHz": 102}}}, "ground_state": {"method": "r²SCAN+rVV10", "program": "dft", "energy_above_hull_meV_per_atom": 0, "magnetic_order": "none"}, "notes_on_the_results": {"notes": ["By Löwdin's projections in the DFT code, Au's d orbitals hold 9.74 electrons, and dxy + dx²−y² − (dxz + dyz)/2 − dz² is −0.10, with z along the axis of Vzz. These counts move charge from anions to cations, so they compare only between sites with like neighbours, and to about 0.03 electron. A positive imbalance makes Vzz more positive, but uneven p orbitals, which aren't counted, often outweigh it.", "The gradient at Au is less sure than the known error says. Those of linear gold(I) were 11 to 38% too small, and those of square-planar gold(III) up to 1.9 mm/s off, most of all where the measured one is near zero.", "At Rb, Li and Sb, a coarser mesh of k-points may change the gradient by up to a quarter, or by 0.04 × 10²¹ V/m² where it is small.", "At Li the asymmetry comes out as 0.00, and 7Li's coupling and highest NQR line as 0.022 and 0.011 MHz. Only Vzz is given as a value, and it shows only that the gradient is near zero, since in a metal so small a one may be mostly the k-mesh's noise."]}, "run_times": {"this_property": ["r²SCAN+rVV10 single point with electric field gradients (7 atoms, 2,700 k-points): 77 s on 4 vCPUs (Intel Xeon).", "r²SCAN+rVV10 single point with electric field gradients on a coarser k-mesh as a check (7 atoms, 1,323 k-points): 77 s on 4 vCPUs (Intel Xeon).", "r²SCAN+rVV10 single point (7 atoms, 578 k-points): 27 s on 4 vCPUs (Intel Xeon).", "Together these used 12 vCPU-minutes."]}}